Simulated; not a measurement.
{"film": "amorphous sp²-bonded BN", "guest": "Ag", "method": "Plane-wave PAW DFT in our DFT code, at Γ, in fixed periodic cells with one added atom of the guest. Many starts were proposed by a learned potential, and r²SCAN found every structure here, with a cutoff of 330 eV, coarse grids and a held total spin. Energies are single points at those structures, with a free spin and the program's search for lower electronic states, in r²SCAN, r²SCAN+rVV10 and PBEsol at 570 eV, and in HSE06 and DD-PBE0 at 510 eV. (The cutoffs are smooth, and the program's warnings quote their upper ends, 10% higher.) Another method may prefer another site, spin or path than r²SCAN's. DD-PBE0 is PBE0 with 1/ε∞ of exact exchange, here 0.27. A full shell with a wide gap was tested for a magnetic state only in r²SCAN. There is no spin–orbit coupling, and no thermal or zero-point term. A cell's highest filled and lowest empty Kohn–Sham levels are given where they lie at the guest, shifted for its images, which can put them outside the gap.", "cells": "The film is modelled by 5 periodic cells, with no surface, which were chosen from 12 for a low energy and a wide gap. Each was built from chosen groups, with no dangling bond, by Wooten, Winer and Weaire's bond switching on our own rough springs, at a chosen 2.1 g/cm³, so its chemistry is assumed, and a deposited film has more defects. The learned potential PET-MAD-S 1.6 then relaxed each, with or without a brief anneal, and kept whichever of 20 or more local disturbances lowered it, and r²SCAN+rVV10 relaxed it to zero stress. This record uses 3 of them.", "check_against_measurements": "We found no measured energy of solution or charge level to check these against. Ten ions' bonds in silica, two silicate glasses and As₂Se₃ were a mean of 3.7% from those in X-ray absorption, and mostly too long, which missed our mark of 3%. The measured ions have compensating charges nearby, which these lack, and six are in a glass of another composition.", "known_errors": "Cells scatter by a median 0.14 eV, and in 10 trials another seed's first search moved the stablest energy by a mean of 0.15 eV (each about 6% of a typical one), and at worst by 0.65 eV. In cells four times as large, 9 energies at charge +1 moved by a mean of 0.02 eV (about 1%), 16 at +2 by 0.10 eV (2%), and 10 at higher charges by 0.25 eV (5%), and at worst by 0.53 eV. About a tenth of charged sites have a potential that is centred away from the guest, and can be further off. VASP's r²SCAN, at the same structures, differed from 21 energies of solution by a mean of 0.04 eV (1.5%). A search twice as hard found a site over 0.1 eV lower for 16 of 81 charges, and ended that much higher for 3. Real films have rarer and deeper sites, and other defects, than a few small cells do, and their density may differ.", "film_alone": {"atoms_in_a_cell": {"B": 66, "N": 66}, "density_g_per_cm3": 2.14, "r²SCAN_permittivity_at_Γ_as_a_median_of_three_cells": {"static": 5.74, "optical": 3.69}, "gap_at_Γ_eV": {"r²SCAN": 2.53, "r²SCAN+rVV10": 2.5, "PBEsol": 1.99, "HSE06": 3.39, "DD-PBE0": 4.33}, "flaws_summed_over_these_cells": {"B with 4 bonds": 2}}, "definitions": "An energy of solution is that of moving one atom from its own crystal (fcc Ag, relaxed in each semilocal method on a dense mesh), or from the vacuum, to the lowest site found in a cell. Any electrons go to or from the middle of that method's gap. A real contact sets another Fermi level, and each eV higher adds the charge × 1 eV, so a negative energy needn't mean that the metal dissolves. A charge is the whole cell's, and needn't be the guest's oxidation state. Its images are corrected by Kumagai and Oba's scheme. Charges from −1 to +2 were tried. A learned potential relaxed over 100 starts in a cell, in its voids and its bonds, and at each charge r²SCAN relaxed the lowest few and some others. In cell 3 r²SCAN also started from low sites found there for Pd. In cell 2 r²SCAN also started from low sites found there for Au. The guest replaces no atom, so a slow reaction with the film could end lower. A charge has values only if r²SCAN leaves no loose electron, hole or spin in the film in at least half of the cells, though the film's own bonds may take up or give a pair of electrons. A level under 0 or over the gap lies in a band. Two of the film's atoms count as bonded up to 0.33 Å over their covalent radii's sum, unless both are Si, Ge, B or P and they share two or more N, O or C neighbours. A bond is listed as broken or made only if their distance also changes by over 0.5 Å, and a metal's contacts with metals, Si or Ge aren't listed.", "stablest_charge_at_mid-gap": {"r²SCAN": "+1", "r²SCAN+rVV10": "+1", "PBEsol": "+1", "HSE06": "+1", "DD-PBE0": "+1"}, "its_mean_energy_of_solution_eV": {"from_its_crystal": {"r²SCAN": 1.23, "r²SCAN+rVV10": 1.12, "PBEsol": 1.12}, "from_the_free_atom": {"r²SCAN": -1.64, "r²SCAN+rVV10": -2.05, "PBEsol": -1.97, "HSE06": -1.45, "DD-PBE0": -1.48}}, "references'_moments_μB": {"the_free_atom": 1.0}, "mean_charge_levels_over_the_valence_edge_eV": {"r²SCAN": {"+1/−1": 1.32}, "r²SCAN+rVV10": {"+1/−1": 1.32}, "PBEsol": {"+1/−1": 1.11}, "HSE06": {"+1/−1": 2.0}, "DD-PBE0": {"+1/−1": 2.5}}, "methods_agree_on": {"the_stablest_charge": true, "the_sign_from_its_crystal": true, "the_sign_from_the_free_atom": true}, "by_charge": {"−1": {"mean_from_its_crystal_eV": {"r²SCAN": 1.35, "r²SCAN+rVV10": 1.26, "PBEsol": 1.35}, "mean_from_the_free_atom_eV": {"r²SCAN": -1.52, "r²SCAN+rVV10": -1.91, "PBEsol": -1.74, "HSE06": -0.83, "DD-PBE0": -0.81}, "r²SCAN_lowest_sites": {"cell 1": {"from_its_crystal_eV": 0.85, "charge_correction_in_that_eV": 0.21, "film's_bonds_changed": {"broken": {"B–N": 1}, "made": {"B–N": 3}}, "neighbours_Å": "B 2.14, N 2.67, B 2.71", "guest's_Bader_charge_e": 0.05, "cell's_moment_μB": 0, "highest_filled_level": {"over_the_film's_valence_edge_eV": 1.06, "share_on_the_guest": 0.35}, "atoms_within_3.6_Å_of_the_guest_xyz": "B 0.98 -1.31 1.38; N -1.76 0.32 -1.98; B -2.17 -0.94 -1.31; B 1.30 -0.73 -2.56; B -2.86 0.65 0.54; N -2.98 -0.71 -0.10; N 1.98 -2.22 0.83; N -2.40 0.99 1.89; N 2.25 0.36 -2.28; N 0.61 -1.64 2.75; N 3.30 -0.33 0.04; N 1.43 -2.14 -2.16; B 3.19 0.50 -1.14; B 2.96 -1.72 -0.06; N 0.13 -0.46 -3.42; B -1.11 0.32 -3.26; N -0.50 0.52 3.45; B -2.74 1.37 -1.76; N -3.09 1.71 -0.43; N -1.94 -2.14 -2.13"}, "cell 2": {"from_its_crystal_eV": 1.89, "charge_correction_in_that_eV": 0.29, "film's_bonds_changed": {"broken": {"B–N": 2}, "made": {"B–N": 2}}, "neighbours_Å": "B 2.10, N 2.30, B 2.50, B 2.61, N 2.73", "guest's_Bader_charge_e": 0.03, "cell's_moment_μB": 0, "highest_filled_level": {"over_the_film's_valence_edge_eV": 1.29, "share_on_the_guest": 0.28}, "atoms_within_3.6_Å_of_the_guest_xyz": "B 0.40 -2.03 -0.34; N -0.10 2.29 0.20; B -1.02 -1.11 -2.00; B 1.44 2.17 0.06; B -0.24 0.13 2.60; N 2.24 1.26 0.93; N -0.38 -2.36 -1.47; B -0.97 2.33 1.35; N -0.55 1.55 2.46; N -0.23 -0.32 -3.01; N 1.16 -0.11 2.87; N -1.17 -0.97 2.75; B -1.00 2.93 -0.77; B 1.84 1.09 2.37; N -2.19 2.13 -1.16; N 1.61 -2.85 0.09; N -2.47 -1.22 -1.96; B -0.21 1.19 -3.23; B 3.41 0.41 0.44; B -0.30 -2.17 2.77; B 1.05 -1.12 -3.19; N 3.36 -1.09 0.49; N 1.92 2.85 -1.06"}, "cell 3": {"from_its_crystal_eV": 1.31, "charge_correction_in_that_eV": 0.18, "film's_bonds_changed": {"broken": {"B–N": 1}, "made": {"B–N": 1, "B–B": 1}}, "neighbours_Å": "N 2.36, N 2.47, N 2.55", "guest's_Bader_charge_e": 0.58, "cell's_moment_μB": 0, "atoms_within_3.6_Å_of_the_guest_xyz": "N -0.92 1.20 1.81; N 1.55 1.62 -1.03; N -1.94 -1.53 0.62; B -2.79 -0.51 -0.02; B -0.10 2.37 1.89; B 1.10 2.94 -0.38; B -2.42 1.05 1.79; N -0.95 -1.18 2.91; N -3.16 0.82 0.53; B -1.09 0.30 3.15; N 0.32 3.24 0.76; B 1.38 1.64 -2.58; B -2.04 -1.72 2.11; B 3.01 1.60 -0.69; B -2.08 -2.79 -0.24"}}}, "+1": {"mean_from_its_crystal_eV": {"r²SCAN": 1.23, "r²SCAN+rVV10": 1.12, "PBEsol": 1.12}, "mean_from_the_free_atom_eV": {"r²SCAN": -1.64, "r²SCAN+rVV10": -2.05, "PBEsol": -1.97, "HSE06": -1.45, "DD-PBE0": -1.48}, "r²SCAN_lowest_sites": {"cell 1": {"from_its_crystal_eV": 1.1, "charge_correction_in_that_eV": 0.23, "film's_bonds_changed": {"broken": {"B–N": 3}, "made": {"B–N": 4}}, "neighbours_Å": "N 2.10, N 2.26, B 2.87", "guest's_Bader_charge_e": 0.54, "cell's_moment_μB": 0, "atoms_within_3.6_Å_of_the_guest_xyz": "N 0.74 -1.89 0.56; N -0.02 2.05 -0.95; B -0.48 2.66 0.33; B 1.40 1.95 -1.35; B 0.01 -2.86 -0.02; B 2.37 -0.28 -1.61; N 1.63 0.79 -2.26; B -2.30 -1.84 0.11; B 2.93 0.07 0.83; B 1.95 2.36 0.82; N 0.60 2.88 1.29; N -1.41 -2.86 -0.49; N -2.32 -1.68 1.52; B 1.91 -2.27 1.31; B 0.61 0.34 -3.20; N 3.24 0.14 -0.54; N -1.98 2.63 0.30; N -3.07 0.62 1.13; B -3.33 0.24 -0.23; B -2.64 -0.39 2.06; N -3.10 -1.09 -0.80; N 2.75 1.37 1.55; N 2.27 -1.63 -2.01; N 2.86 -1.21 1.62; B -2.58 1.97 1.43; B -0.62 2.88 -1.98; N 0.30 -1.07 -3.41"}, "cell 2": {"from_its_crystal_eV": 1.13, "charge_correction_in_that_eV": 0.15, "film's_bonds_changed": {"broken": {"B–N": 1}, "made": {"B–N": 2}}, "neighbours_Å": "N 2.21, N 2.34, N 2.72", "guest's_Bader_charge_e": 0.58, "cell's_moment_μB": 0, "atoms_within_3.6_Å_of_the_guest_xyz": "N -0.64 0.48 2.05; N 0.39 -0.48 -2.25; N 1.23 -2.42 0.24; B -1.75 1.33 1.65; N -0.72 -2.04 1.75; B 1.88 -0.49 -2.11; B -0.25 0.73 -2.79; B -0.46 -1.71 -2.36; B -0.90 -0.92 2.80; B 1.32 -2.53 -1.16; B 0.40 0.59 3.07; N -1.66 0.80 -2.57; B 0.37 -2.84 1.35; B 1.61 2.24 1.86; B 3.24 0.48 0.72; B 2.55 -2.05 0.78; N 3.01 -0.84 1.32; N 2.78 1.71 1.19; N 2.49 -1.76 -1.72; N -3.05 0.65 1.59; N -1.60 2.75 1.51; B -2.49 -0.37 -2.47; N 0.85 3.24 1.13; N 0.18 -2.93 -1.99"}, "cell 3": {"from_its_crystal_eV": 1.46, "charge_correction_in_that_eV": 0.3, "film's_bonds_changed": {"broken": {"B–N": 1}, "made": {"B–N": 3}}, "neighbours_Å": "N 2.42, N 2.51", "guest's_Bader_charge_e": 0.65, "cell's_moment_μB": 0, "atoms_within_3.6_Å_of_the_guest_xyz": "N 1.45 -1.72 -0.86; N -0.61 -2.16 1.12; N 2.30 1.64 -1.11; B -1.11 -2.87 -0.13; B 1.67 2.58 -0.24; N -1.44 2.58 -0.95; N -0.76 -2.60 -1.55; B 2.68 -1.09 -1.32; B -1.77 -1.76 1.99; N -3.06 -0.03 1.05; B 0.67 -2.63 -1.77; B 0.55 -2.68 1.85; B 2.07 -2.57 0.19; N 1.93 2.53 1.22; N 1.93 -2.33 1.60; N -1.75 -0.61 2.97; B 3.37 0.99 -0.33; B -2.61 0.42 2.39; B -2.45 1.88 -1.80; N 3.56 -0.41 -0.35"}}}}, "charges_with_no_value": {"0": "In r²SCAN much of the spin lies in the film, away from the guest, in most or all of the cells.", "+2": "In r²SCAN a hole lies in the film, or in a new bond between its anions, in most or all of the cells."}, "doubts": ["Some of these results are doubtful; see the notes after them."], "notes_on_the_results": {"doubts": ["The search found the cell lower at mid-gap at charge 0, which has no value.", "At charge −1 in cell 1, the guest binds to or undoes a flaw of the cell's own (B with 4 bonds), which may hold some of the charge, and may be rarer in a real film.", "At charge −1 in cell 2, the film ends 2.75 eV lower in r²SCAN once the guest is taken out again, and that gain isn't counted.", "At charge −1 in cell 3, a site that was lower only by the film's own settling was passed over.", "At charge +1 in cell 1, the film ends 0.65 eV lower in r²SCAN once the guest is taken out again, and that gain isn't counted.", "At charge +1 in cell 2, the film ends 2.75 eV lower in r²SCAN once the guest is taken out again, and that gain isn't counted.", "At charge +1 in cell 3, a site that was lower only by the film's own settling was passed over.", "At charge +1 in cell 3, the film ends 0.98 eV lower in r²SCAN once the guest is taken out again, and that gain isn't counted."]}, "run_times": ["the guest's starting places, by geometry alone, 3 runs: 10 to 11 s each on 4 vCPUs (AMD EPYC 9755).", "relaxations with a learned potential, and not DFT, 24 runs (133 atoms): 6 to 32 s each on one shared H100.", "relaxations at each charge, in r²SCAN at the searches' cutoff, in our DFT code, 3 runs (133 atoms): 83 to 136 s each on one H100.", "relaxations at each charge, in r²SCAN at the searches' cutoff, in our DFT code, 7 runs (133 atoms): 36 to 166 s each on 4 vCPUs (AMD EPYC 9755).", "single points in r²SCAN, then r²SCAN+rVV10, then PBEsol, with the search for lower states, in our DFT code, 9 runs (132 to 133 atoms): 33 to 131 s each on 8 vCPUs (AMD EPYC, AMD EPYC 9755).", "single points in HSE06, then DD-PBE0, with the search for lower states, in our DFT code, 3 runs (132 atoms): 12 to 15 s each on one H200.", "relaxations of the film with the guest taken out, in r²SCAN at the searches' cutoff, in our DFT code, 9 runs (132 atoms): 54 to 320 s each on 4 vCPUs (AMD EPYC, AMD EPYC 9755).", "single points in r²SCAN, with the search for lower states, in our DFT code, 9 runs (132 atoms): 43 to 94 s each on 8 vCPUs (AMD EPYC 9755).", "single points in HSE06, then DD-PBE0, with the search for lower states, in our DFT code, 6 runs (133 atoms): 13 to 30 s each on one H100.", "the free atom in r²SCAN, in our DFT code (1 atoms): 19 s on 8 vCPUs (AMD EPYC).", "the free atom in r²SCAN+rVV10, in our DFT code (1 atoms): 20 s on 8 vCPUs (AMD EPYC).", "the free atom in PBEsol, in our DFT code (1 atoms): 10 s on 8 vCPUs (AMD EPYC).", "the free atom in HSE06, in our DFT code (1 atoms): 25 s on 8 vCPUs (AMD EPYC).", "the free atom in DD-PBE0, in our DFT code (1 atoms): 36 s on 8 vCPUs (AMD EPYC 9755).", "the guest's own crystal, relaxed in r²SCAN, in our DFT code (1 atoms): 9 s on 8 vCPUs (AMD EPYC).", "the guest's own crystal, relaxed in r²SCAN+rVV10, in our DFT code (1 atoms): 10 s on 8 vCPUs (AMD EPYC).", "the guest's own crystal, relaxed in PBEsol, in our DFT code (1 atoms): 7 s on 8 vCPUs (AMD EPYC)."]}